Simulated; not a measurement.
{"formula": "Ba2MgBiSb", "space_group": "Cmc2_1", "property": "Seebeck coefficient against doping and temperature", "of": {"carriers": "holes"}, "method": {"name": "Boltzmann equation at a constant relaxation time, on HSE06's bands with spin–orbit coupling, as our own script fitted them to its levels and r²SCAN's", "program": "The DFT code and BoltzTraP2 26.3.1", "known_error": "In our tests on 16 doped crystals with gaps under 1 eV in r²SCAN, it missed 66 measured coefficients by 20 μV/K in the median, and nine in ten by under 70. Our checks add no k-points between the lines that a note describes, so a value can occasionally be off by several times what they show, above all where many bands cross near an edge, as in a supercell."}, "notes": ["Each mass is that of one parabolic band with as many holes and the same conductivity or Seebeck coefficient. Those are of the holes alone, and count the undoped crystal's own among them.", "The values without an axis are for grains of all orientations side by side.", "While one sign of carrier conducts, the coefficient depends on how the relaxation time changes with energy, and not on its length. The second set of values has scattering in proportion to the density of states, which in doped crystals missed measurements by more, nearly always falling short, and sometimes had the wrong sign.", "Doping only moves the Fermi level in the static crystal's bands, which is crude at 10²¹ per cm³. Phonon drag and polarons are left out, and whether the crystal can be so doped or so heated isn't calculated.", "The remaining notes are on the crystal's structure and ground state.", "The ground state's two gaps alone don't show whether spin–orbit coupling has inverted the bands.", "Without spin–orbit coupling, the gap in r²SCAN+rVV10 of a compound of Pb, Bi or Po can be far wider than the real one, as it is in PbTe and Bi₂Te₃.", "With spin–orbit coupling a gap in r²SCAN+rVV10 is usually too narrow, unless the bands are inverted, so it needn't be nearer the real one than the gap without."], "caution": "Some of these results are doubtful; see the notes after them.", "structure": {"cell": {"a": 4.957, "b": 18.597, "c": 8.423}, "sites": [["Ba", "4a", 0, 0.033, 0], ["Ba", "4a", 0, 0.2022, 0.3171], ["Mg", "4a", 0, 0.4085, 0.145], ["Bi", "4a", 0, 0.1693, 0.7258], ["Sb", "4a", 0, 0.44, 0.7946]], "relaxed_in": "r²SCAN+rVV10", "starting_structure": "a calculated one from the Open Quantum Materials Database"}, "values": {"net_doping_per_cm3": [1e+18, 1e+19, 1e+20, 1e+21], "seebeck_coefficient_microvolt_per_K": {"300 K": [392, 212, 90, 18], "600 K": [518, 325, 157, 40], "900 K": [458, 388, 206, 62]}, "seebeck_coefficient_with_scattering_by_density_of_states_microvolt_per_K": {"300 K": [309, 130, 40, -9], "600 K": [425, 234, 84, -13], "900 K": [345, 298, 125, -5]}, "seebeck_coefficient_by_axis_microvolt_per_K": {"a": {"300 K": [386, 205, 84, 22], "600 K": [509, 316, 151, 44], "900 K": [406, 381, 201, 66]}, "b": {"300 K": [383, 204, 88, 14], "600 K": [510, 317, 151, 30], "900 K": [528, 379, 196, 49]}, "c": {"300 K": [445, 259, 106, 16], "600 K": [559, 363, 180, 43], "900 K": [475, 417, 228, 69]}}, "conductivity_over_relaxation_time_1e18_per_ohm_m_s": {"300 K": [0.071, 0.66, 5.2, 29], "600 K": [0.055, 0.54, 4.8, 27], "900 K": [0.054, 0.45, 4.1, 25]}, "conductivity_over_relaxation_time_by_axis_1e18_per_ohm_m_s": {"a": {"300 K": [0.11, 1.0, 7.3, 39], "600 K": [0.08, 0.78, 6.6, 36], "900 K": [0.078, 0.63, 5.6, 33]}, "b": {"300 K": [0.077, 0.7, 5.2, 25], "600 K": [0.056, 0.55, 4.7, 23], "900 K": [0.05, 0.44, 4.0, 21]}, "c": {"300 K": [0.026, 0.27, 3.1, 24], "600 K": [0.029, 0.29, 3.1, 22], "900 K": [0.034, 0.29, 2.8, 20]}}, "undoped_seebeck_coefficient_microvolt_per_K": {"600 K": -111, "900 K": -100}, "undoped_seebeck_coefficient_with_scattering_by_density_of_states_microvolt_per_K": {"600 K": -196, "900 K": -186}, "undoped_seebeck_coefficient_by_axis_microvolt_per_K": {"a": {"600 K": -251, "900 K": -216}, "b": {"600 K": 323, "900 K": 261}, "c": {"600 K": -178, "900 K": -120}}, "undoped_conductivity_over_relaxation_time_1e18_per_ohm_m_s": {"600 K": 0.0012, "900 K": 0.031}, "undoped_conductivity_over_relaxation_time_by_axis_1e18_per_ohm_m_s": {"a": {"600 K": 0.002, "900 K": 0.055}, "b": {"600 K": 0.00077, "900 K": 0.019}, "c": {"600 K": 0.00068, "900 K": 0.02}}, "undoped_carriers_of_each_sign_per_cm3": {"600 K": 9100000000000000.0, "900 K": 2.8e+17}, "fermi_level_below_the_valence_band_top_eV": {"300 K": [-0.05, 0.02, 0.13, 0.4], "600 K": [-0.17, -0.05, 0.1, 0.39], "900 K": [-0.32, -0.14, 0.06, 0.36]}, "conductivity_mass_in_electron_masses": {"300 K": [0.4, 0.43, 0.54, 0.96], "600 K": [0.51, 0.52, 0.59, 1.0], "900 K": [0.62, 0.62, 0.68, 1.1]}, "seebeck_mass_in_electron_masses": {"300 K": [0.45, 0.49, 0.68, 0.61], "600 K": [0.61, 0.62, 0.7, 0.67], "900 K": [0.68, 0.69, 0.72, 0.71]}, "highest_power_factor_over_relaxation_time_1e10_W_per_m_K2_s": {"300 K": 4.2, "600 K": 12, "900 K": 19}, "doping_at_that_power_factor_per_cm3": {"300 K": 8e+19, "600 K": 1e+20, "900 K": 2e+20}, "seebeck_coefficient_at_that_power_factor_microvolt_per_K": {"300 K": 98, "600 K": 134, "900 K": 157}, "with_a_coefficient_of_at_least_100_microvolt_per_K": {"highest_power_factor_over_relaxation_time_1e10_W_per_m_K2_s": {"300 K": 4.2}, "doping_at_that_power_factor_per_cm3": {"300 K": 8e+19}, "seebeck_coefficient_at_that_power_factor_microvolt_per_K": {"300 K": 101}}, "gap_of_these_bands_eV": 0.82}, "ground_state": {"method": "r²SCAN+rVV10", "program": "dft", "energy_above_hull_meV_per_atom": 5, "magnetic_order": "none"}, "notes_on_the_results": {"notes": ["The bands are r²SCAN's, corrected by a fit to HSE06's own levels at 36 k-points. Near the edges the fit misses a point that is left out of it by about 4 meV, on average.", "The bands have a gap of 0.82 eV, against a gap of 0.71 eV in r²SCAN with spin–orbit coupling. HSE06 was made self-consistent on a thin k-mesh, which can widen a narrow gap by about 0.05 eV.", "Within 0.3 eV of their top, the valence bands have maxima at Γ (one valley) and at Γ (one valley, 0.07 eV lower).", "The sums count the calculated bands' states within 1.2 eV of the band edges, with BoltzTraP2's limit on the Fermi function's argument (fd._FD_XMAX) set to 60. For the second set, our script finds the mean squared velocity at each energy in bins of 0.005 meV, on up to eight randomly shifted k-meshes.", "BoltzTraP2 interpolated the bands from 328 k-points that symmetry leaves distinct, and misses further points near the edges by about 1 meV. The crystal's lattice planes lie up to 9.3 Å apart, so each k-point near a band edge was put on a line of 16 across the zone, at right angles to those planes. As a check, the sums were repeated with lines of half as many, and with a Fourier series that is smoother from one line to the next, each time with other random shifts. That changes the given tables of Seebeck coefficients and conductivities by 1% or less, with a coefficient's size taken as at least 86 μV/K and at most 500.", "The undoped crystal's own electrons and holes change the coefficient by 10 μV/K or more up to 10¹⁸ per cm³ at 900 K, and the second set's often at heavier doping and lower temperature too. Those values hang on the gap, and on giving electrons and holes the same relaxation time.", "The undoped values hang on the gap, and the coefficient above all on the assumption that electrons and holes have the same relaxation time. At 600 K they hold only for a perfect crystal, since a real one's defects can outnumber so few carriers. At 300 K so few carriers cross the gap that they aren't given.", "The highest power factor is sought among the dopings of 10¹⁷ to 10²¹ per cm³ that give the coefficient the carriers' own sign, and leave the Fermi level within 0.5 eV of the gap. At 300 K its coefficient is under 100 μV/K in size, so the carriers' own conduction of heat would leave a poor thermoelectric."]}, "run_times": {"this_property": ["r²SCAN single point, 2 runs (10 atoms): 15 s (24 k-points) and 37 s (144 k-points) on 4 vCPUs (AMD EPYC).", "r²SCAN single point with band energies, 2 runs (10 atoms, 24 k-points): 18 s (bands at 9 k-points) and 37 s (bands at 47 k-points) on 4 vCPUs (AMD EPYC).", "r²SCAN+SOC single point with band energies, 7 runs (10 atoms, 24 k-points): from 12 s (bands at 6 k-points) to 56 s (bands at 75 k-points) on 16 vCPUs (AMD EPYC), summing to 3.6 min.", "Gaussian-process model of a hybrid's correction to the bands, 3 runs: 1 to 2 s each on 4 vCPUs (AMD EPYC), summing to 4 s.", "HSE06+SOC single point with band energies, 2 runs (10 atoms, 12 k-points, light settings): 3.4 min (bands at 12 k-points) and 6.4 min (bands at 18 k-points) on 16 vCPUs (AMD EPYC).", "r²SCAN+SOC single point with band energies, 2 runs (10 atoms, 24 k-points, bands at 87 k-points): 2.1 to 2.3 min each on 16 vCPUs (Intel Xeon).", "BoltzTraP2, band interpolation and Boltzmann transport, 3 runs (10 atoms, 18 bands): from 34 s to 48 s (both of those: 328 irreducible k-points) on 4 vCPUs (AMD EPYC), summing to 2.1 min.", "BoltzTraP2, band interpolation and search for valleys (10 atoms, 18 bands, 160 irreducible k-points): 11 s on 4 vCPUs (AMD EPYC).", "Together these used 5.0 vCPU-hours."]}}